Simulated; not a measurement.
{"formula": "ZnTi(SO4)3", "space_group": "R3c", "property": "surface energy and band edges", "of": {"face": "(1 0 -1 4)", "terminations": ["2 O, with Ti at 0.13 Å beneath it as cut", "ZnO2, with O at 0.22 Å beneath it as cut"]}, "method": {"name": "r²SCAN on a slab", "program": "dft"}, "notes": ["The cut breaks 3.9 Ti–O (1.93 Å) and 3.9 Zn–O (2.06 Å) bonds per nm², for the two new faces together.", "The slab's two sides differ, so its energy and stress are their means, and any pair of numbers is in the order of the terminations.", "The slab is bare and stoichiometric. A learned potential (PET-OMat) chose its cut.", "The remaining notes are on the crystal's structure and ground state.", "The gap in r²SCAN is typically 20 to 30% too narrow, by our tests."], "caution": "Some of these results are doubtful; see the notes after them.", "structure": {"cell": {"a": 8.233, "c": 23.544}, "sites": [["Zn", "6a", 0, 0, 0.0058], ["Ti", "6a", 0, 0, 0.2018], ["S", "18b", -0.0035, 0.2861, 0.1033], ["O", "18b", 0.0785, 0.2272, 0.0591], ["O", "18b", 0.0653, 0.2146, 0.7492], ["O", "18b", 0.1208, 0.4772, 0.1209], ["O", "18b", 0.1785, 0.4498, 0.8199]], "relaxed_in": "r²SCAN", "starting_structure": "a calculated one from the Materials Project", "slab": {"atoms": 170, "thickness_A": 22.7, "surface_cell": {"a": 8.23, "b": 12.33, "gamma": 90.0}}}, "values": {"mean_surface_energy_J_per_m2": null, "ionisation_energy_eV": null, "electron_affinity_eV": null}, "ground_state": {"method": "r²SCAN", "program": "dft", "energy_above_hull_meV_per_atom": 0, "magnetic_order": "none"}, "notes_on_the_results": {"notes": ["As cut, the slab has an electric field inside, from a polar cut or from charge that passes between its sides, and it wasn't relaxed. Another termination of this face needn't have one. Such a field tilts a slab's levels, and makes its energy depend on its thickness. So its figures are unreliable, and none is given as a value.", "The remaining notes are on the crystal's structure and ground state.", "The crystal's relaxation moved far from the starting structure."], "on_the_method": {"known_error": "None applies, since it gives no value."}}, "run_times": {"this_property": ["The learned potential PET-OMat, first guess at the structure, which DFT may not use (34 atoms): 16 s on 4 vCPUs (Intel Xeon).", "The learned potential PET-OMat, screening and relaxations of candidate slabs, 6 runs: from 2.6 min (at most 128 atoms, 1 face) to 15 min (at most 200 atoms, 5 faces) on 16 vCPUs, summing to 50 min.", "r²SCAN relaxation in a fixed cell, 2 runs (4 k-points, cell with vacuum, 9 steps): 2.8 min (102 atoms) and 5.2 min (170 atoms) on 16 vCPUs (Intel Xeon).", "r²SCAN single point, 15 runs: from 11 s (102 atoms, 2 k-points, cell with vacuum) to 16 min (170 atoms, 28 k-points, cell with vacuum) on 16 vCPUs, summing to 55 min.", "r²SCAN single point, 5 runs (34 atoms): from 39 s (36 k-points) to 62 s (42 k-points) on 4 vCPUs (Intel Xeon), summing to 4.0 min.", "r²SCAN single point with band energies (170 atoms, 6 k-points, bands at 14 k-points, cell with vacuum): 2.1 min on 16 vCPUs (AMD EPYC).", "r²SCAN single point with band energies, 2 runs (34 atoms, bands at 1 k-point): 16 s (16 k-points) and 21 s (25 k-points) on 4 vCPUs (Intel Xeon).", "HSE06 single point with band energies (34 atoms, 25 k-points, bands at 3 k-points): 1.9 min on 16 vCPUs (Intel Xeon).", "HSE06 single point (102 atoms, 2 k-points, cell with vacuum): 55 s on 16 vCPUs (AMD EPYC).", "Together these used 32 vCPU-hours.", "These runs were for 5 cuts of its faces together."]}}